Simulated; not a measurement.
{"formula": "Fr3LiIrO4", "space_group": "C2/c", "property": "Mössbauer parameters", "of": {"nucleus": "193Ir"}, "method": {"name": "r²SCAN", "program": "dft", "known_error": "These runs use the DFT code's usual PAW data, as the ground state did."}, "notes": ["The hyperfine field rests on the calculated magnetic order, leaves out its orbital and dipolar parts, which can be as large, and isn't given as a value. It has hardly been tested at this nucleus, and may be several times off.", "Spin–orbit coupling is left out, which can move the gradients at and beside Ir. In our tests it moved some heavy elements' by next to nothing, and Bi's in Bi₂Se₃ by over half.", "The gradients are those of the magnetic state, whose order, uneven filling of the orbitals or slight distortion can give a site a gradient or an asymmetry that the structure's symmetry forbids.", "The gradient at Ir depends on how its open d shell is filled, which spin–orbit coupling, left out here, can change. In our tests on four salts of Fe with nearly degenerate d orbitals, the splittings were mostly 1.6 to 3 times too large.", "The remaining notes are on the crystal's structure and ground state.", "Nearly all the compounds of Fr from which the hull is built are copies of like elements' compounds, so a missing competing phase is likelier than usual.", "With spin–orbit coupling a gap in r²SCAN is usually too narrow, so it needn't be nearer the real one than the gap without.", "The magnetic orders were compared without spin–orbit coupling, which is strong on Ir, and can change which is lowest.", "r²SCAN can choose the wrong magnetic order, or give one to a crystal that really has none."], "caution": "The crystal's structure or ground state is in some doubt; see the notes after the results.", "structure": {"cell": {"a": 11.338, "b": 10.931, "c": 6.597, "beta": 106.28}, "sites": [["Fr", "4e", 0, 0.0929, 0.25], ["Fr", "8f", 0.1562, 0.4108, 0.473], ["Li", "4e", 0, 0.7671, 0.25], ["Ir", "4c", 0.25, 0.25, 0], ["O", "8f", 0.096, 0.3174, 0.0115], ["O", "8f", 0.1585, 0.1481, 0.7724]], "relaxed_in": "r²SCAN", "starting_structure": "a guess, made by putting other elements into another crystal's structure, with its cell estimated from like compounds, by learned potentials and a fit to DFT's volumes"}, "values": {"sites": {"Ir": {"isomer_shift_mm_per_s": 1.76, "quadrupole_splitting_mm_per_s": 7.9, "Vzz_1e21_V_per_m2": 51.0, "asymmetry": 0.14, "Vzz_axis": "at 90° to its shortest bond (to O)", "contact_hyperfine_field_T": null}}}, "ground_state": {"method": "r²SCAN", "program": "dft", "energy_above_hull_meV_per_atom": 0, "magnetic_order": "antiferromagnetic"}, "notes_on_the_results": {"notes": ["The parameters are for atoms at rest. Velocities are for the γ ray of 73 keV. The splitting has the sign of eQVzz, for the ground level's tabulated quadrupole moment Q of +751 mb (Stone, IAEA, INDC(NDS)-0833, 2021).", "At Ir the calculation gives a contact hyperfine field of size 81.0 T.", "By Löwdin's projections in the DFT code, Ir's d orbitals hold 7.00 electrons, and dxy + dx²−y² − (dxz + dyz)/2 − dz² is −0.78, with z along the axis of Vzz. These counts move charge from anions to cations, so they compare only between sites with like neighbours, and to about 0.03 electron. A positive imbalance makes Vzz more positive, but uneven p orbitals, which aren't counted, often outweigh it.", "The isomer shift is against Ir metal, from the density at the nucleus by a straight line that is fitted to the measured shifts of 7 sites. So few sites make the known error itself unsure, and five of them are complex ions, which we calculated in salts of our own choice.", "The remaining notes are on the crystal's structure and ground state.", "Without a U, the gap in r²SCAN of a compound with moments on an open d shell can be several times too narrow."]}, "run_times": {"this_property": ["r²SCAN single point with electric field gradients (18 atoms, 96 k-points, spin-polarised): 5.9 min on 4 vCPUs (Intel Xeon).", "r²SCAN single point (18 atoms, 96 k-points, spin-polarised): 64 s on 16 vCPUs (Intel Xeon).", "Together these used 41 vCPU-minutes."]}}